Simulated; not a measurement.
{"formula": "AgScF5", "space_group": "Immm", "property": "electric field gradients and quadrupole couplings", "method": {"name": "r²SCAN", "program": "dft", "known_error": "In our tests on 74 crystals, none a known magnet or with a U, 83 quadrupole couplings lay typically 10% from the measured ones, but small ones can be far off, and in four salts with nearly degenerate d orbitals Fe's Mössbauer splittings were mostly 1.6 to 3 times too large."}, "notes": ["The gradients are for atoms at rest. Vzz is the tensor's principal value of largest size. A coupling is the size of eQVzz/h, for the isotope's tabulated quadrupole moment Q (Stone, IAEA, INDC(NDS)-0833, 2021). A site's number counts its element's sites in the structure's order.", "The gradients are those of the magnetic state, whose order, uneven filling of the orbitals or slight distortion can give a site a gradient or an asymmetry that the structure's symmetry forbids. Where it makes a site's atoms differ, the largest is given. An NQR line leaves out the hyperfine field of that order, which would split it.", "The remaining notes are on the crystal's structure and ground state.", "r²SCAN can choose the wrong magnetic order, or give one to a crystal that really has none."], "caution": "The crystal's structure or ground state is in some doubt; see the notes after the results.", "values": {"sites": {"Ag": {"Vzz_1e21_V_per_m2": 17.9, "asymmetry": 0.36}, "Sc": {"Vzz_1e21_V_per_m2": 1.62, "asymmetry": 0.4, "Vzz_axis": "along c (towards a neighbouring F)", "isotope": "45Sc", "quadrupole_coupling_size_MHz": 8.61, "highest_NQR_line_MHz": 1.82}, "F1": {"Vzz_1e21_V_per_m2": 4.79, "asymmetry": 0.31}, "F2": {"Vzz_1e21_V_per_m2": -5.99, "asymmetry": 0.48}, "F3": {"Vzz_1e21_V_per_m2": 14.4, "asymmetry": 0.02}}}, "structure": {"cell": {"a": 3.98, "b": 6.66, "c": 8.072}, "sites": [["Ag", "2a", 0, 0, 0], ["Sc", "2c", 0.5, 0.5, 0], ["F", "2d", 0.5, 0, 0.5], ["F", "4h", 0, 0.3018, 0.5], ["F", "4i", 0, 0, 0.2506]], "relaxed_in": "r²SCAN", "starting_structure": "a calculated one from the Alexandria database"}, "ground_state": {"method": "r²SCAN", "program": "dft", "energy_above_hull_meV_per_atom": 66, "magnetic_order": "antiferromagnetic"}, "notes_on_the_results": {"notes": ["The remaining notes are on the crystal's structure and ground state.", "Without a U, the gap in r²SCAN of a compound with moments on an open d shell can be several times too narrow."]}, "run_times": {"this_property": ["r²SCAN single point with electric field gradients (14 atoms, 180 k-points, spin-polarised): 15 s on 16 vCPUs (AMD EPYC)."]}}